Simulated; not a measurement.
{"material": "amorphous Sn₀.₈Si₀.₂O₂ on GaN", "family": "amorphous insulators on GaN and silicon carbide", "design": {"channel": "GaN", "host": "Sn", "guest": "Si", "share": 0.2, "nitrogen": 0}, "what": "one periodic stack of amorphous Sn₀.₈Si₀.₂O₂ and GaN(0001), with two interfaces", "formula": "Ga120Sn32H18N120O89Si8", "method": "Quenched from the melt with the learned potential PET-MAD, and partly relaxed in r²SCAN with the channel's inner planes held. The barriers use this stack's line-up, HSE06 edges for the channel, and dielectric-dependent PBE0 edges for the vibrating glass. The channel is two mirrored halves, whose backs are capped with hydrogen and face each other across a gap.", "check_against_measurements": {"summary": "Barriers for holes were compared with 18 photoemission values from three groups, mostly of simple oxides on GaN. A change of insulator within one group's values was 0.63 eV off, against 1.03 eV for predicting no change, but among the metal oxides alone it was hardly better than predicting no change. Barriers for electrons failed the same check (1.6 eV off, no better than no change), and oxynitrides, the interface's own dipole and the other properties are unchecked.", "properties": {"barrier for holes": {"bar": "missed, with an error in a change of 0.63 eV, where 0.5 was allowed and predicting no change gives 1.03", "least_change_taken_as_resolved": "0.65 eV"}}, "failed": {"barrier for electrons": "an error in a change of 1.63 eV, against a bar of 0.50 and 1.60 for predicting no change"}}, "known_limit": "Against 12 measured cases on GaN and SiC, ten of this method's conduction edges were within about 0.8 eV, as often high as low. MgO's was about 3 eV too low, and that of an oxide of Al and Ti 1.5 eV too high. So a change in the barrier for electrons between insulators was no better than predicting none.", "caveats": ["By our own rule, a cell is partly crystallised if its cations' strongest Bragg peak is over half a perfect crystal's. Glassy ones have 0.15 to 0.4 of it, and some lie between.", "The hybrid's gaps of these glasses can miss those of real films by about 2 eV either way. Silica's is 9.9 eV against a measured 8.9 (Afanas'ev and Stesmans, 2000), and MgO's barriers on GaN are 2.3 eV for holes and 0.1 for electrons, against a measured 1.2 and 2.8 (Supardan and colleagues, 2019)."], "quench_ps": 13.8, "partly_crystallised": false, "strongest_bragg_peak_of_the_cations": 0.235, "barriers_ev": {"electrons": -0.614, "holes": 1.528}, "r2scan_gap_at_one_k_point_ev": 1.534, "largest_force_left_ev_angstrom": 0.121, "structure_from_learned_potential": {"lattice_angstrom": [[9.567, 5.524, 0.0], [-9.567, 5.524, 0.0], [0.0, 0.0, 47.799]], "sites_fractional": [["Ga", 0.9981, 0.4994, 0.588], ["Ga", 0.164, 0.8297, 0.588], ["Ga", 0.9969, 0.9953, 0.5902], ["Ga", 0.1657, 0.3319, 0.5874], ["Ga", 0.3288, 0.6653, 0.5866], ["Ga", 0.3378, 0.1684, 0.5864], ["Ga", 0.497, 0.5037, 0.5862], ["Ga", 0.6724, 0.8354, 0.5891], ["Ga", 0.5144, 0.9923, 0.5854], ["Ga", 0.6632, 0.335, 0.5875], ["Ga", 0.8311, 0.6827, 0.5865], ["Ga", 0.8332, 0.1695, 0.5878], ["N", 0.1623, 0.6644, 0.5733], ["N", 0.3408, 0.9976, 0.5761], ["N", 0.1662, 0.1643, 0.5749], ["N", 0.3259, 0.4969, 0.5732], ["N", 0.4976, 0.8217, 0.572], ["N", 0.4995, 0.3369, 0.573], ["N", 0.6615, 0.6662, 0.5718], ["N", 0.8374, 0.0061, 0.5746], ["N", 0.6692, 0.1696, 0.5732], ["N", 0.8329, 0.5076, 0.576], ["N", 0.0054, 0.839, 0.573], ["N", 0.9991, 0.3331, 0.5744], ["Ga", 0.1662, 0.6664, 0.5329], ["Ga", 0.3342, 0.9991, 0.5336], ["Ga", 0.1657, 0.1658, 0.5336], ["Ga", 0.3324, 0.4997, 0.5327], ["Ga", 0.5, 0.8309, 0.5322], ["Ga", 0.5003, 0.3344, 0.5326], ["Ga", 0.6659, 0.667, 0.5322], ["Ga", 0.834, 0.0004, 0.5337], ["Ga", 0.6676, 0.1673, 0.5326], ["Ga", 0.8335, 0.5017, 0.5338], ["Ga", 0.0009, 0.8347, 0.5328], ["Ga", 0.9999, 0.3331, 0.5332], ["N", 0.0, 0.5, 0.5193], ["N", 0.1667, 0.8333, 0.5193], ["N", 0.0, 0.0, 0.5193], ["N", 0.1667, 0.3333, 0.5193], ["N", 0.3333, 0.6667, 0.5193], ["N", 0.3333, 0.1667, 0.5193], ["N", 0.5, 0.5, 0.5193], ["N", 0.6667, 0.8333, 0.5193], ["N", 0.5, 0.0, 0.5193], ["N", 0.6667, 0.3333, 0.5193], ["N", 0.8333, 0.6667, 0.5193], ["N", 0.8333, 0.1667, 0.5193], ["Ga", 0.0, 0.5, 0.4783], ["Ga", 0.1667, 0.8333, 0.4783], ["Ga", 0.0, 0.0, 0.4783], ["Ga", 0.1667, 0.3333, 0.4783], ["Ga", 0.3333, 0.6667, 0.4783], ["Ga", 0.3333, 0.1667, 0.4783], ["Ga", 0.5, 0.5, 0.4783], ["Ga", 0.6667, 0.8333, 0.4783], ["Ga", 0.5, 0.0, 0.4783], ["Ga", 0.6667, 0.3333, 0.4783], ["Ga", 0.8333, 0.6667, 0.4783], ["Ga", 0.8333, 0.1667, 0.4783], ["N", 0.1667, 0.6667, 0.4649], ["N", 0.3333, 1.0, 0.4649], ["N", 0.1667, 0.1667, 0.4649], ["N", 0.3333, 0.5, 0.4649], ["N", 0.5, 0.8333, 0.4649], ["N", 0.5, 0.3333, 0.4649], ["N", 0.6667, 0.6667, 0.4649], ["N", 0.8333, 1.0, 0.4649], ["N", 0.6667, 0.1667, 0.4649], ["N", 0.8333, 0.5, 0.4649], ["N", 0.0, 0.8333, 0.4649], ["N", 1.0, 0.3333, 0.4649], ["Ga", 0.1667, 0.6667, 0.424], ["Ga", 0.3333, 1.0, 0.424], ["Ga", 0.1667, 0.1667, 0.424], ["Ga", 0.3333, 0.5, 0.424], ["Ga", 0.5, 0.8333, 0.424], ["Ga", 0.5, 0.3333, 0.424], ["Ga", 0.6667, 0.6667, 0.424], ["Ga", 0.8333, 1.0, 0.424], ["Ga", 0.6667, 0.1667, 0.424], ["Ga", 0.8333, 0.5, 0.424], ["Ga", 0.0, 0.8333, 0.424], ["Ga", 1.0, 0.3333, 0.424], ["N", 0.0, 0.5, 0.4106], ["N", 0.1667, 0.8333, 0.4106], ["N", 0.0, 0.0, 0.4106], ["N", 0.1667, 0.3333, 0.4106], ["N", 0.3333, 0.6667, 0.4106], ["N", 0.3333, 0.1667, 0.4106], ["N", 0.5, 0.5, 0.4106], ["N", 0.6667, 0.8333, 0.4106], ["N", 0.5, 0.0, 0.4106], ["N", 0.6667, 0.3333, 0.4106], ["N", 0.8333, 0.6667, 0.4106], ["N", 0.8333, 0.1667, 0.4106], ["Ga", 0.0, 0.5, 0.3696], ["Ga", 0.1667, 0.8333, 0.3696], ["Ga", 0.0, 0.0, 0.3696], ["Ga", 0.1667, 0.3333, 0.3696], ["Ga", 0.3333, 0.6667, 0.3696], ["Ga", 0.3333, 0.1667, 0.3696], ["Ga", 0.5, 0.5, 0.3696], ["Ga", 0.6667, 0.8333, 0.3696], ["Ga", 0.5, 0.0, 0.3696], ["Ga", 0.6667, 0.3333, 0.3696], ["Ga", 0.8333, 0.6667, 0.3696], ["Ga", 0.8333, 0.1667, 0.3696], ["N", 0.1667, 0.6667, 0.3563], ["N", 0.3333, 1.0, 0.3563], ["N", 0.1667, 0.1667, 0.3563], ["N", 0.3333, 0.5, 0.3563], ["N", 0.5, 0.8333, 0.3563], ["N", 0.5, 0.3333, 0.3563], ["N", 0.6667, 0.6667, 0.3563], ["N", 0.8333, 1.0, 0.3563], ["N", 0.6667, 0.1667, 0.3563], ["N", 0.8333, 0.5, 0.3563], ["N", 0.0, 0.8333, 0.3563], ["N", 1.0, 0.3333, 0.3563], ["H", 0.3333, 1.0, 0.3349], ["H", 0.1667, 0.1667, 0.3349], ["H", 0.3333, 0.5, 0.3349], ["H", 0.5, 0.8333, 0.3349], ["H", 0.6667, 0.6667, 0.3349], ["H", 0.6667, 0.1667, 0.3349], ["H", 0.8333, 0.5, 0.3349], ["H", 0.0, 0.8333, 0.3349], ["H", 1.0, 0.3333, 0.3349], ["Ga", 0.9984, 0.5032, 0.9996], ["Ga", 0.1655, 0.835, 0.9998], ["Ga", 0.0001, 0.9978, 0.9984], ["Ga", 0.1669, 0.3335, 0.9996], ["Ga", 0.331, 0.6663, 0.9985], ["Ga", 0.3333, 0.1651, 0.0017], ["Ga", 0.4921, 0.4892, 0.9977], ["Ga", 0.6628, 0.8338, 0.9982], ["Ga", 0.4977, 0.9973, 0.0029], ["Ga", 0.6665, 0.3342, 0.0007], ["Ga", 0.8269, 0.664, 0.9994], ["Ga", 0.8336, 0.1681, 0.9997], ["N", 0.1661, 0.6676, 0.0127], ["N", 0.3309, 0.9966, 0.0152], ["N", 0.1652, 0.1657, 0.0131], ["N", 0.3309, 0.5012, 0.0126], ["N", 0.4952, 0.8296, 0.0138], ["N", 0.5011, 0.3305, 0.0144], ["N", 0.657, 0.6635, 0.0121], ["N", 0.8339, 0.0007, 0.0123], ["N", 0.6667, 0.1658, 0.0132], ["N", 0.8319, 0.4993, 0.0138], ["N", 0.9968, 0.83, 0.0129], ["N", 0.9982, 0.336, 0.0133], ["Ga", 0.1671, 0.6669, 0.0537], ["Ga", 0.3326, 0.9992, 0.0551], ["Ga", 0.1659, 0.1664, 0.0539], ["Ga", 0.3334, 0.5004, 0.0535], ["Ga", 0.4993, 0.8318, 0.0543], ["Ga", 0.5004, 0.3336, 0.0546], ["Ga", 0.6647, 0.6659, 0.0532], ["Ga", 0.8336, 0.9999, 0.0534], ["Ga", 0.6674, 0.1672, 0.0543], ["Ga", 0.8336, 0.5003, 0.0542], ["Ga", 0.9996, 0.8328, 0.0537], ["Ga", 0.9999, 0.3341, 0.0539], ["N", 0.0, 0.5, 0.0677], ["N", 0.1667, 0.8333, 0.0677], ["N", 0.0, 0.0, 0.0677], ["N", 0.1667, 0.3333, 0.0677], ["N", 0.3333, 0.6667, 0.0677], ["N", 0.3333, 0.1667, 0.0677], ["N", 0.5, 0.5, 0.0677], ["N", 0.6667, 0.8333, 0.0677], ["N", 0.5, 0.0, 0.0677], ["N", 0.6667, 0.3333, 0.0677], ["N", 0.8333, 0.6667, 0.0677], ["N", 0.8333, 0.1667, 0.0677], ["Ga", 0.0, 0.5, 0.1087], ["Ga", 0.1667, 0.8333, 0.1087], ["Ga", 0.0, 0.0, 0.1087], ["Ga", 0.1667, 0.3333, 0.1087], ["Ga", 0.3333, 0.6667, 0.1087], ["Ga", 0.3333, 0.1667, 0.1087], ["Ga", 0.5, 0.5, 0.1087], ["Ga", 0.6667, 0.8333, 0.1087], ["Ga", 0.5, 0.0, 0.1087], ["Ga", 0.6667, 0.3333, 0.1087], ["Ga", 0.8333, 0.6667, 0.1087], ["Ga", 0.8333, 0.1667, 0.1087], ["N", 0.1667, 0.6667, 0.1221], ["N", 0.3333, 1.0, 0.1221], ["N", 0.1667, 0.1667, 0.1221], ["N", 0.3333, 0.5, 0.1221], ["N", 0.5, 0.8333, 0.1221], ["N", 0.5, 0.3333, 0.1221], ["N", 0.6667, 0.6667, 0.1221], ["N", 0.8333, 1.0, 0.1221], ["N", 0.6667, 0.1667, 0.1221], ["N", 0.8333, 0.5, 0.1221], ["N", 0.0, 0.8333, 0.1221], ["N", 1.0, 0.3333, 0.1221], ["Ga", 0.1667, 0.6667, 0.163], ["Ga", 0.3333, 1.0, 0.163], ["Ga", 0.1667, 0.1667, 0.163], ["Ga", 0.3333, 0.5, 0.163], ["Ga", 0.5, 0.8333, 0.163], ["Ga", 0.5, 0.3333, 0.163], ["Ga", 0.6667, 0.6667, 0.163], ["Ga", 0.8333, 1.0, 0.163], ["Ga", 0.6667, 0.1667, 0.163], ["Ga", 0.8333, 0.5, 0.163], ["Ga", 0.0, 0.8333, 0.163], ["Ga", 1.0, 0.3333, 0.163], ["N", 0.0, 0.5, 0.1764], ["N", 0.1667, 0.8333, 0.1764], ["N", 0.0, 0.0, 0.1764], ["N", 0.1667, 0.3333, 0.1764], ["N", 0.3333, 0.6667, 0.1764], ["N", 0.3333, 0.1667, 0.1764], ["N", 0.5, 0.5, 0.1764], ["N", 0.6667, 0.8333, 0.1764], ["N", 0.5, 0.0, 0.1764], ["N", 0.6667, 0.3333, 0.1764], ["N", 0.8333, 0.6667, 0.1764], ["N", 0.8333, 0.1667, 0.1764], ["Ga", 0.0, 0.5, 0.2173], ["Ga", 0.1667, 0.8333, 0.2173], ["Ga", 0.0, 0.0, 0.2173], ["Ga", 0.1667, 0.3333, 0.2173], ["Ga", 0.3333, 0.6667, 0.2173], ["Ga", 0.3333, 0.1667, 0.2173], ["Ga", 0.5, 0.5, 0.2173], ["Ga", 0.6667, 0.8333, 0.2173], ["Ga", 0.5, 0.0, 0.2173], ["Ga", 0.6667, 0.3333, 0.2173], ["Ga", 0.8333, 0.6667, 0.2173], ["Ga", 0.8333, 0.1667, 0.2173], ["N", 0.1667, 0.6667, 0.2307], ["N", 0.3333, 1.0, 0.2307], ["N", 0.1667, 0.1667, 0.2307], ["N", 0.3333, 0.5, 0.2307], ["N", 0.5, 0.8333, 0.2307], ["N", 0.5, 0.3333, 0.2307], ["N", 0.6667, 0.6667, 0.2307], ["N", 0.8333, 1.0, 0.2307], ["N", 0.6667, 0.1667, 0.2307], ["N", 0.8333, 0.5, 0.2307], ["N", 0.0, 0.8333, 0.2307], ["N", 1.0, 0.3333, 0.2307], ["H", 0.3333, 1.0, 0.2521], ["H", 0.1667, 0.1667, 0.2521], ["H", 0.3333, 0.5, 0.2521], ["H", 0.5, 0.8333, 0.2521], ["H", 0.6667, 0.6667, 0.2521], ["H", 0.6667, 0.1667, 0.2521], ["H", 0.8333, 0.5, 0.2521], ["H", 0.0, 0.8333, 0.2521], ["H", 1.0, 0.3333, 0.2521], ["O", 0.3602, 0.3719, 0.6695], ["O", 0.0977, 0.2271, 0.8113], ["Si", 0.6984, 0.0461, 0.6437], ["O", 0.9545, 0.3199, 0.7497], ["Sn", 0.1818, 0.1194, 0.8231], ["Sn", 0.6212, 0.0253, 0.8686], ["O", 0.4595, 0.4016, 0.9054], ["O", 0.2557, 0.7932, 0.6821], ["O", 0.5577, 0.5201, 0.7671], ["O", 0.1748, 0.3399, 0.6283], ["Sn", 0.1299, 0.6668, 0.6499], ["Sn", 0.0735, 0.3504, 0.7851], ["O", 0.7127, 0.6932, 0.6665], ["Sn", 0.162, 0.6689, 0.9341], ["Sn", 0.3929, 0.6983, 0.7956], ["O", 0.3411, 0.8654, 0.9215], ["Sn", 0.4491, 0.9454, 0.7541], ["O", 0.6178, 0.0059, 0.9123], ["O", 0.1227, 0.926, 0.7349], ["Sn", 0.6498, 0.1705, 0.9375], ["O", 0.417, 0.9736, 0.857], ["O", 0.7041, 0.8114, 0.712], ["Sn", 0.9225, 0.5135, 0.7116], ["O", 0.6534, 0.8833, 0.9626], ["O", 0.3231, 0.1083, 0.965], ["Sn", 0.7437, 0.2515, 0.7656], ["O", 0.2563, 0.4589, 0.7193], ["O", 0.6212, 0.9573, 0.6152], ["O", 0.0249, 0.3852, 0.9195], ["Sn", 0.7633, 0.5768, 0.7669], ["Sn", 0.3561, 0.5395, 0.6471], ["O", 0.8545, 0.2399, 0.7985], ["O", 0.8334, 0.1327, 0.8768], ["Sn", 0.3677, 0.2626, 0.9348], ["O", 0.5069, 0.6754, 0.8242], ["O", 0.2748, 0.7129, 0.8265], ["O", 0.2911, 0.5068, 0.7799], ["Si", 0.9888, 0.263, 0.9422], ["O", 0.1883, 0.1121, 0.92], ["O", 0.5618, 0.8671, 0.7797], ["O", 0.002, 0.9713, 0.9613], ["Si", 0.3481, 0.9889, 0.9459], ["O", 0.1117, 0.6125, 0.7277], ["Sn", 0.2842, 0.6483, 0.7081], ["O", 0.8555, 0.7879, 0.8545], ["O", 0.0911, 0.079, 0.8593], ["O", 0.3868, 0.2352, 0.8271], ["O", 0.7819, 0.6328, 0.963], ["O", 0.6505, 0.1821, 0.8413], ["O", 0.8144, 0.8083, 0.6134], ["O", 0.228, 0.9649, 0.8117], ["O", 0.6694, 0.3348, 0.9611], ["O", 0.3027, 0.0922, 0.6722], ["O", 0.0043, 0.9028, 0.6845], ["Sn", 0.5089, 0.2007, 0.6518], ["Sn", 0.8971, 0.9736, 0.8706], ["Si", 0.5623, 0.7337, 0.8544], ["O", 0.0363, 0.0339, 0.6299], ["O", 0.9846, 0.6478, 0.913], ["O", 0.9602, 0.1274, 0.9249], ["Sn", 0.2755, 0.7643, 0.8667], ["O", 0.4093, 0.0286, 0.7224], ["Si", 0.5731, 0.5653, 0.9025], ["O", 0.0693, 0.2133, 0.6778], ["O", 0.4717, 0.7861, 0.8739], ["O", 0.8604, 0.6523, 0.7282], ["O", 0.5893, 0.078, 0.6597], ["O", 0.956, 0.5889, 0.6733], ["Sn", 0.3663, 0.4199, 0.7499], ["O", 0.764, 0.9713, 0.6616], ["O", 0.1166, 0.312, 0.963], ["Sn", 0.918, 0.3477, 0.8842], ["O", 0.9313, 0.6921, 0.7928], ["O", 0.4509, 0.1312, 0.9236], ["O", 0.1866, 0.5248, 0.6695], ["O", 0.8365, 0.2095, 0.9599], ["Si", 0.4654, 0.3766, 0.6956], ["O", 0.0907, 0.7439, 0.8528], ["Sn", 0.9268, 0.8622, 0.7252], ["O", 0.7294, 0.5789, 0.9055], ["Sn", 0.2337, 0.9449, 0.7019], ["O", 0.8063, 0.8096, 0.7615], ["O", 0.4014, 0.3899, 0.9663], ["O", 0.573, 0.3345, 0.6825], ["Sn", 0.8628, 0.3958, 0.8235], ["O", 0.1171, 0.8005, 0.625], ["O", 0.5774, 0.6158, 0.8706], ["Si", 0.0253, 0.0248, 0.9297], ["O", 0.842, 0.188, 0.6296], ["O", 0.3534, 0.1954, 0.6249], ["O", 0.5273, 0.1102, 0.783], ["O", 0.3267, 0.6765, 0.9585], ["O", 0.4639, 0.679, 0.6789], ["O", 0.8378, 0.4737, 0.8613], ["Sn", 0.1204, 0.7394, 0.8053], ["O", 0.0407, 0.5157, 0.7988], ["Sn", 0.0432, 0.2555, 0.7204], ["Sn", 0.0045, 0.3367, 0.6551], ["O", 0.0044, 0.3802, 0.848], ["O", 0.7613, 0.4025, 0.7393], ["O", 0.3795, 0.2883, 0.7225], ["O", 0.9981, 0.5422, 0.9609], ["O", 0.1599, 0.264, 0.7557], ["O", 0.4935, 0.0079, 0.9632], ["O", 0.9325, 0.3332, 0.6945], ["O", 0.6533, 0.3086, 0.6244], ["O", 0.7328, 0.4013, 0.7934], ["Sn", 0.7057, 0.9087, 0.7483], ["O", 0.7657, 0.3335, 0.9116], ["O", 0.9341, 0.9036, 0.9066], ["O", 0.699, 0.899, 0.853], ["O", 0.5488, 0.5372, 0.707], ["O", 0.0138, 0.4819, 0.6267], ["O", 0.2867, 0.7927, 0.7772], ["Sn", 0.2019, 0.1832, 0.652], ["O", 0.5018, 0.555, 0.6223], ["O", 0.2015, 0.8484, 0.9606], ["O", 0.6679, 0.0692, 0.7433], ["O", 0.3081, 0.6709, 0.6252], ["O", 0.2023, 0.6205, 0.896], ["O", 0.9116, 0.044, 0.7301], ["Si", 0.6092, 0.6859, 0.6906], ["Sn", 0.8714, 0.8729, 0.6532], ["Sn", 0.4565, 0.1052, 0.8222], ["O", 0.4425, 0.7794, 0.7322], ["Sn", 0.5052, 0.8124, 0.9345], ["O", 0.5444, 0.666, 0.9223], ["Sn", 0.9058, 0.6708, 0.8756], ["Sn", 0.8156, 0.5163, 0.9377]]}, "structure_after_r2scan": {"lattice_angstrom": [[9.567, 5.524, 0.0], [-9.567, 5.524, 0.0], [0.0, 0.0, 47.799]], "sites_fractional": [["Ga", 0.9998, 0.5005, 0.5882], ["Ga", 0.1661, 0.8313, 0.5881], ["Ga", 0.9984, 0.9961, 0.59], ["Ga", 0.1674, 0.333, 0.5875], ["Ga", 0.3308, 0.6671, 0.5865], ["Ga", 0.3393, 0.1696, 0.5867], ["Ga", 0.4991, 0.5053, 0.5862], ["Ga", 0.6744, 0.8374, 0.5887], ["Ga", 0.516, 0.9945, 0.5855], ["Ga", 0.6645, 0.3358, 0.5877], ["Ga", 0.8328, 0.6834, 0.5863], ["Ga", 0.8343, 0.1703, 0.5879], ["N", 0.1639, 0.6655, 0.5735], ["N", 0.3422, 0.9992, 0.5763], ["N", 0.1679, 0.1657, 0.5751], ["N", 0.3278, 0.4984, 0.5734], ["N", 0.4997, 0.8241, 0.5722], ["N", 0.5008, 0.338, 0.5733], ["N", 0.6634, 0.6678, 0.5718], ["N", 0.8392, 0.0075, 0.5745], ["N", 0.6711, 0.1712, 0.5733], ["N", 0.8344, 0.5082, 0.5763], ["N", 0.0073, 0.8399, 0.5731], ["N", 0.0008, 0.3344, 0.5747], ["Ga", 0.1662, 0.6665, 0.5329], ["Ga", 0.3344, 0.9994, 0.5336], ["Ga", 0.166, 0.1661, 0.5336], ["Ga", 0.3325, 0.4999, 0.5328], ["Ga", 0.5001, 0.8312, 0.5322], ["Ga", 0.5004, 0.3345, 0.5327], ["Ga", 0.666, 0.6671, 0.5321], ["Ga", 0.8344, 0.0009, 0.5335], ["Ga", 0.6678, 0.1676, 0.5326], ["Ga", 0.8337, 0.5017, 0.5338], ["Ga", 0.0012, 0.8349, 0.5327], ["Ga", 0.0001, 0.3333, 0.5332], ["N", 0.0, 0.5, 0.5193], ["N", 0.1667, 0.8333, 0.5193], ["N", 0.0, 0.0, 0.5193], ["N", 0.1667, 0.3333, 0.5193], ["N", 0.3333, 0.6667, 0.5193], ["N", 0.3333, 0.1667, 0.5193], ["N", 0.5, 0.5, 0.5193], ["N", 0.6667, 0.8333, 0.5193], ["N", 0.5, 0.0, 0.5193], ["N", 0.6667, 0.3333, 0.5193], ["N", 0.8333, 0.6667, 0.5193], ["N", 0.8333, 0.1667, 0.5193], ["Ga", 0.0, 0.5, 0.4783], ["Ga", 0.1667, 0.8333, 0.4783], ["Ga", 0.0, 0.0, 0.4783], ["Ga", 0.1667, 0.3333, 0.4783], ["Ga", 0.3333, 0.6667, 0.4783], ["Ga", 0.3333, 0.1667, 0.4783], ["Ga", 0.5, 0.5, 0.4783], ["Ga", 0.6667, 0.8333, 0.4783], ["Ga", 0.5, 0.0, 0.4783], ["Ga", 0.6667, 0.3333, 0.4783], ["Ga", 0.8333, 0.6667, 0.4783], ["Ga", 0.8333, 0.1667, 0.4783], ["N", 0.1667, 0.6667, 0.4649], ["N", 0.3333, 1.0, 0.4649], ["N", 0.1667, 0.1667, 0.4649], ["N", 0.3333, 0.5, 0.4649], ["N", 0.5, 0.8333, 0.4649], ["N", 0.5, 0.3333, 0.4649], ["N", 0.6667, 0.6667, 0.4649], ["N", 0.8333, 1.0, 0.4649], ["N", 0.6667, 0.1667, 0.4649], ["N", 0.8333, 0.5, 0.4649], ["N", 0.0, 0.8333, 0.4649], ["N", 1.0, 0.3333, 0.4649], ["Ga", 0.1667, 0.6667, 0.424], ["Ga", 0.3333, 1.0, 0.424], ["Ga", 0.1667, 0.1667, 0.424], ["Ga", 0.3333, 0.5, 0.424], ["Ga", 0.5, 0.8333, 0.424], ["Ga", 0.5, 0.3333, 0.424], ["Ga", 0.6667, 0.6667, 0.424], ["Ga", 0.8333, 1.0, 0.424], ["Ga", 0.6667, 0.1667, 0.424], ["Ga", 0.8333, 0.5, 0.424], ["Ga", 0.0, 0.8333, 0.424], ["Ga", 1.0, 0.3333, 0.424], ["N", 0.0, 0.5, 0.4106], ["N", 0.1667, 0.8333, 0.4106], ["N", 0.0, 0.0, 0.4106], ["N", 0.1667, 0.3333, 0.4106], ["N", 0.3333, 0.6667, 0.4106], ["N", 0.3333, 0.1667, 0.4106], ["N", 0.5, 0.5, 0.4106], ["N", 0.6667, 0.8333, 0.4106], ["N", 0.5, 0.0, 0.4106], ["N", 0.6667, 0.3333, 0.4106], ["N", 0.8333, 0.6667, 0.4106], ["N", 0.8333, 0.1667, 0.4106], ["Ga", 0.0, 0.5, 0.3696], ["Ga", 0.1667, 0.8333, 0.3696], ["Ga", 0.0, 0.0, 0.3696], ["Ga", 0.1667, 0.3333, 0.3696], ["Ga", 0.3333, 0.6667, 0.3696], ["Ga", 0.3333, 0.1667, 0.3696], ["Ga", 0.5, 0.5, 0.3696], ["Ga", 0.6667, 0.8333, 0.3696], ["Ga", 0.5, 0.0, 0.3696], ["Ga", 0.6667, 0.3333, 0.3696], ["Ga", 0.8333, 0.6667, 0.3696], ["Ga", 0.8333, 0.1667, 0.3696], ["N", 0.1667, 0.6667, 0.3563], ["N", 0.3333, 1.0, 0.3563], ["N", 0.1667, 0.1667, 0.3563], ["N", 0.3333, 0.5, 0.3563], ["N", 0.5, 0.8333, 0.3563], ["N", 0.5, 0.3333, 0.3563], ["N", 0.6667, 0.6667, 0.3563], ["N", 0.8333, 1.0, 0.3563], ["N", 0.6667, 0.1667, 0.3563], ["N", 0.8333, 0.5, 0.3563], ["N", 0.0, 0.8333, 0.3563], ["N", 1.0, 0.3333, 0.3563], ["H", 0.3333, 1.0, 0.3349], ["H", 0.1667, 0.1667, 0.3349], ["H", 0.3333, 0.5, 0.3349], ["H", 0.5, 0.8333, 0.3349], ["H", 0.6667, 0.6667, 0.3349], ["H", 0.6667, 0.1667, 0.3349], ["H", 0.8333, 0.5, 0.3349], ["H", 0.0, 0.8333, 0.3349], ["H", 1.0, 0.3333, 0.3349], ["Ga", 0.9994, 0.5033, 0.0006], ["Ga", 0.1676, 0.8356, 0.0001], ["Ga", 0.0019, 0.9975, 0.9978], ["Ga", 0.1656, 0.3305, 0.9997], ["Ga", 0.3337, 0.6668, 0.9985], ["Ga", 0.3338, 0.1638, 0.0017], ["Ga", 0.4919, 0.4886, 0.9977], ["Ga", 0.6639, 0.8344, 0.9972], ["Ga", 0.4998, 0.9977, 0.0021], ["Ga", 0.6665, 0.3337, 0.001], ["Ga", 0.8274, 0.6644, 0.0001], ["Ga", 0.835, 0.1687, 0.9995], ["N", 0.1689, 0.6686, 0.0127], ["N", 0.3335, 0.9968, 0.0148], ["N", 0.1663, 0.164, 0.0132], ["N", 0.3303, 0.4999, 0.0123], ["N", 0.4975, 0.8306, 0.0133], ["N", 0.5009, 0.3301, 0.0142], ["N", 0.6571, 0.664, 0.0119], ["N", 0.8353, 0.0008, 0.0115], ["N", 0.6677, 0.1658, 0.0129], ["N", 0.8318, 0.499, 0.014], ["N", 0.9987, 0.8304, 0.0129], ["N", 0.9987, 0.3356, 0.0133], ["Ga", 0.1677, 0.6673, 0.0539], ["Ga", 0.3331, 0.9994, 0.055], ["Ga", 0.166, 0.166, 0.054], ["Ga", 0.3331, 0.5003, 0.0535], ["Ga", 0.4996, 0.8321, 0.0541], ["Ga", 0.5003, 0.3336, 0.0546], ["Ga", 0.6644, 0.6663, 0.0532], ["Ga", 0.8337, 0.9998, 0.0532], ["Ga", 0.6673, 0.167, 0.0543], ["Ga", 0.8333, 0.5002, 0.0545], ["Ga", 0.9999, 0.8331, 0.0538], ["Ga", 0.9998, 0.3338, 0.0541], ["N", 0.0, 0.5, 0.0677], ["N", 0.1667, 0.8333, 0.0677], ["N", 0.0, 0.0, 0.0677], ["N", 0.1667, 0.3333, 0.0677], ["N", 0.3333, 0.6667, 0.0677], ["N", 0.3333, 0.1667, 0.0677], ["N", 0.5, 0.5, 0.0677], ["N", 0.6667, 0.8333, 0.0677], ["N", 0.5, 0.0, 0.0677], ["N", 0.6667, 0.3333, 0.0677], ["N", 0.8333, 0.6667, 0.0677], ["N", 0.8333, 0.1667, 0.0677], ["Ga", 0.0, 0.5, 0.1087], ["Ga", 0.1667, 0.8333, 0.1087], ["Ga", 0.0, 0.0, 0.1087], ["Ga", 0.1667, 0.3333, 0.1087], ["Ga", 0.3333, 0.6667, 0.1087], ["Ga", 0.3333, 0.1667, 0.1087], ["Ga", 0.5, 0.5, 0.1087], ["Ga", 0.6667, 0.8333, 0.1087], ["Ga", 0.5, 0.0, 0.1087], ["Ga", 0.6667, 0.3333, 0.1087], ["Ga", 0.8333, 0.6667, 0.1087], ["Ga", 0.8333, 0.1667, 0.1087], ["N", 0.1667, 0.6667, 0.1221], ["N", 0.3333, 1.0, 0.1221], ["N", 0.1667, 0.1667, 0.1221], ["N", 0.3333, 0.5, 0.1221], ["N", 0.5, 0.8333, 0.1221], ["N", 0.5, 0.3333, 0.1221], ["N", 0.6667, 0.6667, 0.1221], ["N", 0.8333, 1.0, 0.1221], ["N", 0.6667, 0.1667, 0.1221], ["N", 0.8333, 0.5, 0.1221], ["N", 0.0, 0.8333, 0.1221], ["N", 1.0, 0.3333, 0.1221], ["Ga", 0.1667, 0.6667, 0.163], ["Ga", 0.3333, 1.0, 0.163], ["Ga", 0.1667, 0.1667, 0.163], ["Ga", 0.3333, 0.5, 0.163], ["Ga", 0.5, 0.8333, 0.163], ["Ga", 0.5, 0.3333, 0.163], ["Ga", 0.6667, 0.6667, 0.163], ["Ga", 0.8333, 1.0, 0.163], ["Ga", 0.6667, 0.1667, 0.163], ["Ga", 0.8333, 0.5, 0.163], ["Ga", 0.0, 0.8333, 0.163], ["Ga", 1.0, 0.3333, 0.163], ["N", 0.0, 0.5, 0.1764], ["N", 0.1667, 0.8333, 0.1764], ["N", 0.0, 0.0, 0.1764], ["N", 0.1667, 0.3333, 0.1764], ["N", 0.3333, 0.6667, 0.1764], ["N", 0.3333, 0.1667, 0.1764], ["N", 0.5, 0.5, 0.1764], ["N", 0.6667, 0.8333, 0.1764], ["N", 0.5, 0.0, 0.1764], ["N", 0.6667, 0.3333, 0.1764], ["N", 0.8333, 0.6667, 0.1764], ["N", 0.8333, 0.1667, 0.1764], ["Ga", 0.0, 0.5, 0.2173], ["Ga", 0.1667, 0.8333, 0.2173], ["Ga", 0.0, 0.0, 0.2173], ["Ga", 0.1667, 0.3333, 0.2173], ["Ga", 0.3333, 0.6667, 0.2173], ["Ga", 0.3333, 0.1667, 0.2173], ["Ga", 0.5, 0.5, 0.2173], ["Ga", 0.6667, 0.8333, 0.2173], ["Ga", 0.5, 0.0, 0.2173], ["Ga", 0.6667, 0.3333, 0.2173], ["Ga", 0.8333, 0.6667, 0.2173], ["Ga", 0.8333, 0.1667, 0.2173], ["N", 0.1667, 0.6667, 0.2307], ["N", 0.3333, 1.0, 0.2307], ["N", 0.1667, 0.1667, 0.2307], ["N", 0.3333, 0.5, 0.2307], ["N", 0.5, 0.8333, 0.2307], ["N", 0.5, 0.3333, 0.2307], ["N", 0.6667, 0.6667, 0.2307], ["N", 0.8333, 1.0, 0.2307], ["N", 0.6667, 0.1667, 0.2307], ["N", 0.8333, 0.5, 0.2307], ["N", 0.0, 0.8333, 0.2307], ["N", 1.0, 0.3333, 0.2307], ["H", 0.3333, 1.0, 0.2521], ["H", 0.1667, 0.1667, 0.2521], ["H", 0.3333, 0.5, 0.2521], ["H", 0.5, 0.8333, 0.2521], ["H", 0.6667, 0.6667, 0.2521], ["H", 0.6667, 0.1667, 0.2521], ["H", 0.8333, 0.5, 0.2521], ["H", 0.0, 0.8333, 0.2521], ["H", 1.0, 0.3333, 0.2521], ["O", 0.3643, 0.3742, 0.67], ["O", 0.1162, 0.2406, 0.8102], ["Si", 0.7029, 0.0493, 0.6439], ["O", 0.9604, 0.3326, 0.7501], ["Sn", 0.1945, 0.1322, 0.8247], ["Sn", 0.6584, 0.0597, 0.8678], ["O", 0.4769, 0.4019, 0.9056], ["O", 0.2678, 0.8034, 0.682], ["O", 0.5606, 0.5224, 0.7676], ["O", 0.1782, 0.3418, 0.6289], ["Sn", 0.1387, 0.6715, 0.6499], ["Sn", 0.0805, 0.362, 0.7855], ["O", 0.7222, 0.6943, 0.6655], ["Sn", 0.1661, 0.6704, 0.9366], ["Sn", 0.383, 0.7041, 0.7994], ["O", 0.3398, 0.8645, 0.9198], ["Sn", 0.4568, 0.9577, 0.7564], ["O", 0.6263, 0.0175, 0.9105], ["O", 0.1212, 0.935, 0.736], ["Sn", 0.6579, 0.1789, 0.9361], ["O", 0.4535, 0.9862, 0.8554], ["O", 0.7102, 0.8134, 0.7108], ["Sn", 0.9354, 0.5242, 0.7128], ["O", 0.6537, 0.8836, 0.9613], ["O", 0.328, 0.1106, 0.9644], ["Sn", 0.7552, 0.2634, 0.7669], ["O", 0.2806, 0.4853, 0.72], ["O", 0.6256, 0.9627, 0.6154], ["O", 0.0383, 0.3839, 0.9213], ["Sn", 0.7664, 0.5831, 0.7668], ["Sn", 0.3601, 0.5414, 0.6472], ["O", 0.866, 0.2524, 0.7997], ["O", 0.858, 0.1325, 0.8741], ["Sn", 0.3722, 0.2654, 0.9346], ["O", 0.4689, 0.6625, 0.8302], ["O", 0.2622, 0.7352, 0.8296], ["O", 0.2943, 0.5181, 0.7806], ["Si", 0.9864, 0.2521, 0.9418], ["O", 0.1914, 0.1203, 0.9196], ["O", 0.5564, 0.8648, 0.7822], ["O", 0.0087, 0.9648, 0.9607], ["Si", 0.3549, 0.9928, 0.9454], ["O", 0.1284, 0.6324, 0.7275], ["Sn", 0.3028, 0.6663, 0.7079], ["O", 0.8631, 0.8023, 0.8529], ["O", 0.1014, 0.0905, 0.86], ["O", 0.399, 0.247, 0.8297], ["O", 0.7856, 0.6366, 0.9635], ["O", 0.6725, 0.2187, 0.8424], ["O", 0.819, 0.8114, 0.6134], ["O", 0.2344, 0.9769, 0.8116], ["O", 0.6682, 0.3344, 0.9611], ["O", 0.3032, 0.0926, 0.6734], ["O", 0.0063, 0.9069, 0.6853], ["Sn", 0.5107, 0.1999, 0.6521], ["Sn", 0.9033, 0.9832, 0.8688], ["Si", 0.5449, 0.7319, 0.8588], ["O", 0.0411, 0.0377, 0.6303], ["O", 0.9882, 0.6418, 0.9152], ["O", 0.9507, 0.1123, 0.9249], ["Sn", 0.2877, 0.7933, 0.8714], ["O", 0.4025, 0.0279, 0.7249], ["Si", 0.5827, 0.568, 0.9034], ["O", 0.074, 0.2172, 0.6788], ["O", 0.4519, 0.7652, 0.8817], ["O", 0.8694, 0.6604, 0.729], ["O", 0.594, 0.0803, 0.6605], ["O", 0.9683, 0.5992, 0.6744], ["Sn", 0.3703, 0.43, 0.7501], ["O", 0.7684, 0.9731, 0.6616], ["O", 0.1067, 0.2847, 0.9638], ["Sn", 0.9799, 0.4468, 0.8876], ["O", 0.9394, 0.7115, 0.791], ["O", 0.4554, 0.1338, 0.9228], ["O", 0.1939, 0.5297, 0.6701], ["O", 0.8357, 0.2077, 0.9592], ["Si", 0.4698, 0.3787, 0.6961], ["O", 0.1301, 0.8243, 0.8681], ["Sn", 0.9249, 0.8681, 0.7259], ["O", 0.7425, 0.593, 0.9065], ["Sn", 0.23, 0.9445, 0.703], ["O", 0.7952, 0.808, 0.7614], ["O", 0.4057, 0.3951, 0.9654], ["O", 0.5728, 0.3296, 0.6834], ["Sn", 0.87, 0.4062, 0.8261], ["O", 0.1245, 0.8054, 0.6255], ["O", 0.5852, 0.6244, 0.8721], ["Si", 0.0301, 0.0229, 0.9294], ["O", 0.8471, 0.1915, 0.6302], ["O", 0.3551, 0.1946, 0.6255], ["O", 0.5372, 0.1232, 0.7849], ["O", 0.3329, 0.6791, 0.9576], ["O", 0.4742, 0.6843, 0.6783], ["O", 0.8908, 0.5367, 0.8612], ["Sn", 0.1255, 0.7555, 0.8025], ["O", 0.0495, 0.5278, 0.8004], ["Sn", 0.0344, 0.2512, 0.7207], ["Sn", 0.0111, 0.3411, 0.6553], ["O", 0.9967, 0.3776, 0.8515], ["O", 0.7685, 0.4103, 0.7398], ["O", 0.3848, 0.2965, 0.7236], ["O", 0.0003, 0.5416, 0.9622], ["O", 0.1619, 0.2755, 0.7544], ["O", 0.4985, 0.0099, 0.962], ["O", 0.9393, 0.3404, 0.6949], ["O", 0.6536, 0.3086, 0.6247], ["O", 0.7464, 0.416, 0.7943], ["Sn", 0.6864, 0.8969, 0.7472], ["O", 0.7834, 0.3514, 0.9117], ["O", 0.947, 0.9011, 0.905], ["O", 0.6763, 0.8929, 0.8542], ["O", 0.5608, 0.5408, 0.7062], ["O", 0.0177, 0.4859, 0.6273], ["O", 0.2887, 0.7973, 0.7768], ["Sn", 0.2058, 0.185, 0.6527], ["O", 0.5046, 0.555, 0.6225], ["O", 0.2098, 0.8511, 0.9606], ["O", 0.6729, 0.0751, 0.7461], ["O", 0.3128, 0.6733, 0.6254], ["O", 0.1821, 0.6134, 0.8952], ["O", 0.9055, 0.046, 0.7308], ["Si", 0.6182, 0.6868, 0.6893], ["Sn", 0.8776, 0.8772, 0.653], ["Sn", 0.4743, 0.124, 0.8241], ["O", 0.4672, 0.8041, 0.7318], ["Sn", 0.5121, 0.8136, 0.9317], ["O", 0.5468, 0.6585, 0.9245], ["Sn", 0.9294, 0.7204, 0.8812], ["Sn", 0.8149, 0.5162, 0.939]]}, "definitions": "The barrier for holes is the channel's valence edge less the insulator's, and that for electrons is the insulator's conduction edge less the channel's. By our own rule, the glass's valence edge passes over one filled level for every 20 anions, which in oxides usually puts it 0.2 to 0.7 eV under the highest, and with nitrogen can put it further. Its conduction edge passes over up to as many empty levels that are spread over fewer than ten atoms.", "run_times": ["r²SCAN and HSE06 on the channel's crystal (4 atoms): 11 s on 16 vCPUs (Intel Xeon).", "melt, quench and vibrations of the glass with PET-MAD, 6 runs (105 atoms): 2,353 to 2,868 s each on 4 vCPUs (AMD EPYC).", "r²SCAN relaxation of the glass in the DFT code, 6 runs (105 atoms): 140 to 431 s each on 16 vCPUs (AMD EPYC, Intel Xeon).", "levels of the glass in the DFT code, once with HSE06 and twice with dielectric-dependent PBE0, 6 runs (105 atoms): 284 to 977 s each on 16 vCPUs (AMD EPYC, Intel Xeon).", "melt and quench of the insulator on the channel with PET-MAD, 10 runs (297 atoms): 939 to 1,932 s each on 16 vCPUs (AMD EPYC).", "r²SCAN relaxation of the stack in the DFT code, 10 runs (387 atoms): 397 to 1,516 s each on 16 vCPUs (Intel Xeon)."]}